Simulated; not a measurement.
{"formula": "Bi8Te9", "space_group": "R-3m", "property": "lattice thermal conductivity", "of": {"temperature_K": 300}, "method": {"name": "the phonons' Boltzmann equation with three-phonon, four-phonon and isotope scattering but none by electrons, and wave-like tunnelling between branches, on forces from r²SCAN+rVV10", "program": "The DFT code, phono3py 4.13 and FourPhonon 1.3, with our own scripts for the force constants", "known_error": "In our test of r²SCAN+rVV10 near 300 K on 14 crystals of layers or chains, and none of molecules, it was typically a factor of 1.4 from the measured value, and mostly too high. None of those was a metal or a magnet, or held hydrogen."}, "notes": ["The conductivity is a mean over directions, for the perfect lattice as it is at 0 K, whether or not that survives to this temperature.", "The force constants were fitted to the forces in 82 randomly displaced supercells, without the long-range forces of Born charges, which need a gap.", "The strongest bonds set the cubic forces' share, which says little of a loosely held atom.", "The carriers' medians are weighted by the heat that each mode carries, and that of the free path needn't be the product of the other two. These medians follow whichever modes still carry the heat, so more scattering can raise them.", "Branches are counted from the lowest at each wavevector.", "The phonons' mesh has 441 wavevectors, and a listed mode's share of the heat is that of all its equivalent wavevectors together. The modes nearest Γ also stand for the longer waves that the mesh misses, so their shares, and those of the lowest frequencies, depend on the mesh.", "Tunnelling between branches is in the conductivity, and is left out of the shares of the heat and of the medians. Tunnelling isn't calculated again for any figure in grains, with one isotope or without four-phonon scattering.", "The grains' walls are taken to scatter every phonon.", "This cell is nearly made up of copies of a smaller one, whose branches it folds together, so tunnelling's share isn't settled. In our test, on structures that a learned potential relaxed and with its forces, practically pure MgO, Si and AlN in cells of 16 to 64 atoms got 11 to 25% less conductivity than in their own cells, and up to 22% of it counted as tunnelling, against under 1%.", "The heat capacity and the diffusivity too are the vibrations' alone.", "The supercells' electrons are smeared by 0.2 eV, which weakens any anomaly that comes from the Fermi surface.", "Wavevectors q are in the reciprocal axes of the conventional cell.", "The vibrations are calculated without spin–orbit coupling, which can shift them with such heavy atoms."], "caution": "Some of these results are doubtful; see the notes after them.", "values": {"conductivity_W_per_m_K": 1.4, "conductivity_by_axis_W_per_m_K": null, "isotopically_pure_conductivity_W_per_m_K": 1.4, "conductivity_in_100_nm_grains_W_per_m_K": 1.2, "lattice_thermal_diffusivity_mm2_per_s": 1.2, "isochoric_heat_capacity_MJ_per_m3_K": 1.17, "heat_carriers": {"median_free_path_nm": 19, "median_speed_km_per_s": 1.1, "median_lifetime_ps": 16, "percent_of_heat_capacity_that_carries_half_the_heat": 2.8}, "frequency_below_which_heat_is_carried_cm-1": {"50%": 32, "90%": 85}, "percent_of_heat_by_frequency_cm-1": {"0 to 20": 29, "20 to 40": 43, "40 to 60": 14, "60 to 80": 4, "80 to 100": 3, "100 to 120": 5, "over 120": 3}, "percent_of_heat_by_branch": {"1": 10, "2": 10, "3": 10, "4": 8, "5": 6, "6": 7, "7 to 51": 49}, "modes_that_carry_the_most_heat": [{"branch": 3, "at": "q = (0, 0, 1/3)", "equivalent_wavevectors": 2, "frequency_cm-1": 2, "speed_km_per_s": 2.1, "lifetime_ps": 1800, "percent_of_heat": 2.3}, {"branch": 10, "at": "q = (1/7, 0, 1)", "equivalent_wavevectors": 6, "frequency_cm-1": 32, "speed_km_per_s": 1.9, "lifetime_ps": 19, "percent_of_heat": 1.3}, {"branch": 10, "at": "q = (1/7, 0, 4/3)", "equivalent_wavevectors": 6, "frequency_cm-1": 32, "speed_km_per_s": 1.9, "lifetime_ps": 20, "percent_of_heat": 1.2}, {"branch": 1, "at": "q = (0, 1/7, 1)", "equivalent_wavevectors": 6, "frequency_cm-1": 17, "speed_km_per_s": 1.5, "lifetime_ps": 26, "percent_of_heat": 1.1}, {"branch": 4, "at": "q = (0, 1/7, 1/3)", "equivalent_wavevectors": 6, "frequency_cm-1": 19, "speed_km_per_s": 1.5, "lifetime_ps": 22, "percent_of_heat": 1.1}, {"branch": 4, "at": "q = (1/7, 0, 0)", "equivalent_wavevectors": 6, "frequency_cm-1": 19, "speed_km_per_s": 1.6, "lifetime_ps": 19, "percent_of_heat": 1.1}, {"branch": 1, "at": "q = (0, 1/7, 4/3)", "equivalent_wavevectors": 6, "frequency_cm-1": 17, "speed_km_per_s": 1.4, "lifetime_ps": 30, "percent_of_heat": 1.1}, {"branch": 10, "at": "q = (1/7, 0, 2/3)", "equivalent_wavevectors": 6, "frequency_cm-1": 32, "speed_km_per_s": 1.7, "lifetime_ps": 17, "percent_of_heat": 1.1}], "heat_capacity_weighted_anharmonic_linewidth_percent_of_frequency": 1.9, "cubic_forces_at_classical_thermal_displacements_percent_of_harmonic": 21, "four_phonon_percent_of_heat_carrying_phonons_scattering": 11, "tunnelling_percent_of_conductivity": null}, "structure": {"cell": {"a": 4.414, "c": 105.661}, "sites": [["Bi", "6c", 0, 0, 0.1176], ["Bi", "6c", 0, 0, 0.1745], ["Bi", "6c", 0, 0, 0.3526], ["Bi", "6c", 0, 0, 0.4126], ["Te", "3a", 0, 0, 0], ["Te", "6c", 0, 0, 0.0632], ["Te", "6c", 0, 0, 0.2348], ["Te", "6c", 0, 0, 0.298], ["Te", "6c", 0, 0, 0.4672]], "relaxed_in": "r²SCAN+rVV10", "starting_structure": "a calculated one from the Materials Project"}, "ground_state": {"method": "r²SCAN+rVV10", "program": "dft", "energy_above_hull_meV_per_atom": 1, "magnetic_order": "none"}, "notes_on_the_results": {"notes": ["The values by direction aren't settled, since the mesh of phonons is too coarse for them.", "In r²SCAN+rVV10 the crystal has no gap, or one of under 0.1 eV. Heat that electrons carry, which is most of a good metal's, is left out, and so is their scattering of phonons. In our test, InAs, InSb and black phosphorus, whose calculated gaps are under 0.1 eV, came within 13% of their measured conductivities. Cu, TiC and θ-TaN came within 15% of the lattice's part in published calculations that have that scattering, but W was 4 times as high. Al was about 2 to 3.5 times as high as published even without it. TiN, HfN, TaC and NbC, which were checked for their high values, were 4 to 9 times as high as published lattice parts.", "The conductivity would be 13% higher without four-phonon scattering, and 4% lower in the relaxation-time approximation.", "Our own correction for the longest sound waves, which phono3py's mesh samples poorly, has taken 23% off the conductivity.", "A separate calculation of its harmonic spectrum, by frozen waves, found no imaginary mode at its own wavevectors.", "The remaining notes are on the crystal's structure and ground state.", "The ground state's bands, in r²SCAN+rVV10, touch or overlap only slightly, and that functional can close a real gap.", "Spin–orbit coupling takes the ground state's density of states at the Fermi level from 0.01 to 0.07 per eV per atom."]}, "run_times": {"this_property": ["Drawing of randomly displaced supercells: 2 s on 4 vCPUs (AMD EPYC).", "r²SCAN+rVV10 single point, 86 runs: from 42 s (68 atoms, 9 k-points) to 2.2 min (85 atoms, 12 k-points) on 16 vCPUs (AMD EPYC), summing to 1.9 h.", "phono3py and FourPhonon, phonon Boltzmann transport with three-phonon scattering and randomly sampled four-phonon processes, after a fit of force constants to given forces (17 atoms, 441 three-phonon q-points): 6.7 min on 16 vCPUs (AMD EPYC).", "Together these used 32 vCPU-hours."]}}